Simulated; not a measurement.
{"formula": "Hf2NbCu", "space_group": "P4/mmm", "property": "optical response and colour of a metal", "method": {"name": "r²SCAN", "program": "dft", "known_error": "In our tests on 21 metals, its reflectance near 633 nm missed the measured one by 4 percentage points in the median, but by 19 to 28 in copper, TiN and AuAl₂, and in an earlier test by 38 in VN."}, "notes": ["The spectrum is that of independent particles, without local fields or spin–orbit coupling. The free electrons' damping isn't calculated, but taken as 0.1 eV. The transitions between bands are smeared by 0.1 eV, and their lifetimes, which would smooth peaks and dips, are left out.", "A reflectance is a flat surface's at normal incidence, and the colour is that of its mirror reflection in daylight. They and ε are means over polarisations. The film is free-standing and has that mean ε, and the sunlight is AM1.5G. The sphere is far smaller than the wavelength, and a value for a range is a mean over photon energy.", "r²SCAN puts the filled d bands of Cu too high, so any transitions from them begin too low, in a true metal by some tenths of an eV.", "The lowest plasmon is taken as the first energy at which ε₁ rises through zero with an ε₂ under 2, or under 5 if that zero is sharp. The strongest peak of energy loss can lie far higher. Over 8 eV ε₁ often grazes zero, so the plasmon can be many eV wide, and another zero could have counted. Its energy hasn't been tested against measurement."], "values": {"unscreened_plasma_energy_of_free_electrons_eV": 5.4, "least_unscreened_plasma_energy_over_polarisations_eV": 4.35, "polarisation_of_plasmon_and_onset": "across c", "lowest_plasmon_eV": 18.77, "interband_onset_eV": null, "reflectance_percent": {"450 nm": 49, "550 nm": 54, "633 nm": 56, "650 nm": 57}, "permittivity_at_633_nm": {"ε1": -3.3, "ε2": 16}, "interband_ε2": {"0.5 eV": 63, "0.75 eV": 52, "1 eV": 43, "1.25 eV": 33, "1.5 eV": 20, "2 eV": 16, "3 eV": 13, "5 eV": 11}, "plasmonic_quality_−ε1/ε2_at_633_nm": 0.21, "colour_CIELAB": {"L*": 78, "a*": 0, "b*": 5, "C*": 5}, "sunlight_absorbed_by_an_opaque_piece_percent": 37, "daylight_through_a_10_nm_film_percent": 28, "width_of_hyperbolic_range_eV": 0.0, "absorption_of_a_small_sphere_in_water_um2_per_um3": {"400 to 700 nm": 17, "700 to 1350 nm": 4.7}, "mean_interband_ε2_from_800_to_2500_nm": 41}, "structure": {"cell": {"a": 3.327, "c": 6.627}, "sites": [["Hf", "2g", 0, 0, 0.2575], ["Nb", "1c", 0.5, 0.5, 0], ["Cu", "1d", 0.5, 0.5, 0.5]], "relaxed_in": "r²SCAN", "starting_structure": "a calculated one from the Alexandria database"}, "ground_state": {"method": "r²SCAN", "program": "dft", "energy_above_hull_meV_per_atom": 107, "magnetic_order": "none"}, "notes_on_the_results": {"notes": ["The free electrons' plasma energy is 5.40 eV (5.8 across c and 4.4 along c). The plasmon is given for light polarised across c, where the crystal conducts best. That polarisation's ε₁ first rises through zero at 3.54 eV, but with an ε₂ of 10 that is too damped to count as a plasmon. The lowest zero that is sharp, or has little loss, is the plasmon at 18.77 eV.", "For light polarised across c, the ε₂ of the transitions between bands is already over 1 at 0.3 eV, the lowest energy that is looked at, so no onset is given. A clear window, in which it stays under 1 just above the plasmon, is looked for only where the plasmon lies under 5 eV.", "At 633 nm, by axis, ε is −6.9 + 15i across c and 4.1 + 16i along c. Depending on the polarisation, it reflects 60% across c and 47% along c, a contrast of 13 points.", "The absorption of a small sphere of it in water has no strong, clear peak between 0.5 and 5 eV, but rises to 45 μm² per μm³ by 5 eV. The sphere's plasmon needs ε₁ near −3.5 and a small ε₂.", "From 1.79 eV to 3.54 eV, ε₁ is negative for one polarisation and positive for another, and that is the widest of several such stretches. But to count as hyperbolic it has to be larger in size than ε₂ in both, and no such range is 0.05 eV wide. Within that stretch it comes nearest at 2.00 eV, where ε is −6.2 + 15i across c and 4.5 + 17i along c."]}, "run_times": {"this_property": ["r²SCAN single point with independent-particle optics (4 atoms, 810 k-points, 405-point k-mesh for the optics, 82 bands, k·p interpolation between the k-points): 41 s on 4 vCPUs (AMD EPYC)."]}}